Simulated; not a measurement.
{"fragment": "CoCp(CO)", "formula": "CoC6H5O", "abbreviations": {"Cp": "cyclopentadienyl, C5H5"}, "face": "CoSi₂(110)", "about": "Part of a network of reactions for the thermal atomic layer deposition of CoSi2 on itself. The slab was cut from the crystal at rev-vdW-DF2's lattice (a = 5.349 Å), and is 7.6 Å thick, with its lowest 60% of atoms held and Co and Si outermost. In rev-vdW-DF2 its surface energy is 16% above that of the lowest face that was tried, (111), at chemical potentials midway between those of the film's equilibria with its two neighbouring solids. In rev-vdW-DF2's tests of this slab with Cl, CO and an adatom, a finer k-mesh than the energies' moved an energy of adsorption by up to 0.03 eV (1.8%), a wider cell (where the site was the same) by 0.02 eV (1.3%), and more held layers by 0.03 eV (1.8%), where the percentages are of those energies' mean size.", "method": "Plane-wave PAW DFT. rev-vdW-DF2 made the structures and vibrations, from starts that learned potentials proposed, and r²SCAN+rVV10, optB88-vdW and RPBE are single points on those structures. optB88-vdW is close kin to rev-vdW-DF2, so their agreement shows little, and RPBE has no dispersion, so it binds large fragments too weakly. A star marks what is adsorbed. Each fragment is alone in its cell on a clean face, where a film that grows is crowded and rough. Energies are electronic, with no zero-point energy unless they say so. The slab is Co30Si60, with its lowest 54 atoms held, in a cell of 1.21 nm² by 25 Å, with a dipole correction. Its k-mesh is 2×2 shifted for structures and 3×3 shifted for energies, which are extrapolated from a Gaussian smearing of 0.2 eV. Each energy had a search for lower electronic states. rev-vdW-DF2's also tested for a magnet, and the other methods have spin only where it found one. Free molecules and solids were relaxed in rev-vdW-DF2 too, in cells and meshes of their own, and each method has one cutoff for them and the slab. Atoms count as bonded within 1.22 times the sum of their covalent radii plus 0.1 Å, and hollows of different stacking aren't told apart. Wavenumbers are with the slab held still, so by the reduced mass the stretch of a bond to one of its atoms is too low, by up to about half where that atom is much the lighter.", "search": "The learned potential PET-MAD relaxed 112 starts, which were made by docking it at random sites. It then tried 96 changes to the lowest. Another learned potential relaxed 144 more starts. DFT relaxed 5 of the proposed structures.", "known_errors": ["Against 9 binding energies of H, O and small molecules on Ru, Rh and Ir, derived from measurements, the mean absolute error was 0.33 eV (29% of the mean size) in rev-vdW-DF2, 0.49 (43%) in r²SCAN+rVV10, 0.33 (29%) in optB88-vdW and 0.29 (25%) in RPBE. In rev-vdW-DF2, all of them were too strong. RPBE's error is mostly that of NH₃ and two alkanes, which it binds too weakly or not at all. In rev-vdW-DF2, 7 differences between them of over 0.2 eV (0.61 on average) were 25% off, and 100% had the right sign. So rev-vdW-DF2 missed our pass mark (0.2 eV and 25%, with differences under 50% off and 85% right in sign). Trends between faces are barely tested. No measured case had a halogen, a precursor or a large ligand, or was on Mo or a compound.", "In all 26 whole reactions that were checked against tabulated enthalpies (of metal halides, carbonyls and RuO₄), all four methods put the way from the gaseous precursor to the film too far uphill, by a mean 1.6 to 1.9 eV a molecule (47% to 57% of the mean size). Their spread doesn't show this error, and how it's shared among the steps is unknown.", "A random 75 early fragments were searched again, about three times as hard and from another seed. In rev-vdW-DF2 that found a state over 0.1 eV lower (3% of a mean formation energy) in 6 of them, by at most 0.8 eV. The larger ones among them had had about 50 to 65 starts on PET-MAD, where later ones have 112."], "first_starts_that_became_something_else_on_PET-MAD": {"CoCpC* + O*": 2, "Co(CHCHCHCHCH)(CO)*": 1, "Co(cyclo[CCHCHCHCH])(CO)* + H*": 1}, "formation_energy_eV": {"reaction": "Co(solid) + 6 CH4(g) + H2O(g) → CoCp(CO)* + 10.5 H2(g)", "rev-vdW-DF2": 5.67, "r²SCAN+rVV10": 6.54, "optB88-vdW": 5.62, "RPBE": 7.38, "range": "1.76 eV, 28% of their mean size (0.92 eV without RPBE)", "signs": "agree"}, "in_rev-vdW-DF2": {"bonded": "Co to 2 Co and 2 Si; C to 1 Co", "bonds_to_the_slab_Å": {"Co1–Si(s)": [2.29, 2.3], "Co1–Co(s)": [2.5, 2.65], "C12–Co(s)": [1.82]}, "own_bonds_Å": {"Co1–C2": 2.1, "Co1–C4": 2.1, "C2–C4": 1.42, "Co1–C6": 2.09, "C4–C6": 1.44, "Co1–C8": 2.1, "C6–C8": 1.44, "Co1–C10": 2.09, "C2–C10": 1.44, "C8–C10": 1.42, "Co1–C12": 2.07, "C12–O13": 1.18}, "bader_charge_e": -0.2, "bader_charges_e": {"Co1": 0.28, "C2": -0.08, "C4": -0.09, "C6": -0.14, "C8": -0.09, "C10": -0.08, "C12": 0.74, "O13": -1.12}, "work_function_eV": {"clean": 5.09, "with_it": 4.48}, "d_band_centre_of_the_bonded_atoms_when_clean_eV": -1.17, "largest_move_of_a_slab_atom_Å": 0.11, "wavenumbers_cm-1": "50 58 83 91 128 156 167 236 328 330 363 390 428 484 567 568 776 812 819 830 833 895 911 982 993 1039 1045 1106 1238 1329 1343 1396 1417 1819 3132 3138 3144 3152 3161", "poses_and_their_eV_above_it_on_the_structures_mesh": [["Co to 2 Co and 2 Si; C to 1 Co", 0.0], ["Co to 1 Co and 2 Si; C to 1 Co and 1 Si; O to 1 Si", 0.33], ["Co to 2 Co and 2 Si; C to 1 Co (×3)", 0.66]], "structure_Å": "Co1 0.00 0.00 1.80; C2 -0.68 -0.19 3.78; H3 -1.55 0.33 4.17; C4 -0.69 -1.46 3.15; H5 -1.55 -2.10 2.99; C6 0.66 -1.75 2.74; H7 1.01 -2.70 2.33; C8 1.49 -0.65 3.13; H9 2.56 -0.57 2.95; C10 0.67 0.31 3.76; H11 0.99 1.28 4.15; C12 -0.72 1.93 1.92; O13 -0.97 2.58 2.87; Co(s) 0.65 -1.85 0.03; Co(s) -0.63 1.73 0.11; Si(s) 1.32 0.39 -0.03; Si(s) -1.32 -0.56 0.00"}, "run_times": ["a search for a fragment's poses with the learned potential PET-MAD (103 atoms): 1,263 s on 16 vCPUs (Intel Xeon).", "relaxations with a learned potential, and not DFT (103 atoms): 42 s on one shared H100.", "rev-vdW-DF2 relaxation of a slab, 6 runs (90 to 103 atoms): 25 to 554 s each on 16 vCPUs (AMD EPYC, Intel Xeon).", "rev-vdW-DF2 single point on a slab, with a search for lower electronic states, 3 runs (90 to 103 atoms): 59 to 470 s each on 16 vCPUs (AMD EPYC, Intel Xeon).", "r²SCAN+rVV10 single point on a slab, with a search for lower electronic states, 2 runs (90 to 103 atoms): 132 to 517 s each on 16 vCPUs (AMD EPYC, Intel Xeon).", "optB88-vdW single point on a slab, with a search for lower electronic states, 2 runs (90 to 103 atoms): 78 to 154 s each on 16 vCPUs (AMD EPYC, Intel Xeon).", "RPBE single point on a slab, with a search for lower electronic states, 2 runs (90 to 103 atoms): 37 to 38 s each on 16 vCPUs (AMD EPYC).", "rev-vdW-DF2 force constants of an adsorbate by finite differences in the DFT code, 3 runs (103 atoms): 373 to 1,289 s each on 16 vCPUs (AMD EPYC, Intel Xeon)."]}